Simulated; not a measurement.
{"formula": "Y2(SO4)3", "space_group": "R-3c", "property": "point defect", "of": {"defect": "Y vacancy"}, "method": {"name": "r²SCAN supercell at one k-point, searched from several starting structures in PBEsol, corrected for its size, and set against HSE06's band edges", "program": "VASP 6.6.1, with our DFT code for the band edges and the permittivity, and pydefect 0.10.1 for the correction"}, "notes": ["Charges from +3 to −3 were calculated, in a supercell of 102 atoms whose images lie 9.5 Å apart. There, at one mean-value k-point, away from Γ, VASP relaxed 55 defect structures with PBEsol, and then, with r²SCAN, the best at each charge that the defect held. A relaxation stops, often at its first step in the second functional, once it is predicted to gain under 4 meV more in the first or 8 meV in the second, and that gain is counted. One that runs out of steps may have up to 50 meV left. The size correction (after Kumagai and Oba) uses a static permittivity of 5.7 to 5.9 by axis.", "Each charge's spin was chosen at a k-point that splits degenerate levels, and in PBEsol unless another came close there, so a higher one may be the true one.", "The remaining notes are on the crystal's structure and ground state.", "The gap in r²SCAN is typically 20 to 30% too narrow, by our tests."], "caution": "Some of these results are doubtful; see the notes after them.", "structure": {"cell": {"a": 9.215, "c": 23.733}, "sites": [["Y", "12c", 0, 0, 0.1433], ["S", "18e", 0.2844, 0, 0.25], ["O", "36f", 0.0278, 0.207, 0.2], ["O", "36f", 0.0308, 0.2158, 0.908]], "relaxed_in": "r²SCAN", "starting_structure": "a calculated one from the Materials Cloud three-dimensional crystals database, as copied in the data set Massive Atomic Diversity"}, "values": {"stable_charges": null, "transition_levels": null, "formation_energy_with_fermi_level_at_valence_band_top_eV": null, "formation_energy_with_fermi_level_in_mid_gap_eV": null}, "ground_state": {"method": "r²SCAN", "program": "our DFT code", "energy_above_hull_meV_per_atom": 0, "magnetic_order": "none"}, "notes_on_the_results": {"notes": ["The band edges are HSE06's, by our DFT code, 7.8 eV apart. Aligned by the mean electrostatic potential, HSE06's valence-band top lies 0.84 eV below r²SCAN's, and its conduction-band bottom 0.32 eV above r²SCAN's, whose gap is 6.62 eV with the supercell's settings. Unless it is said below, a deep level stays put while those edges move, so its depth changes by that edge's shift.", "The defect's levels aren't settled, since at a charge of +2 and +1 a run didn't finish or didn't settle.", "The study goes on without counting those runs of the defect, so none of the numbers below is settled. As the Fermi level rises through the gap, the defect's charge goes from +2 to +1, then 0, then −2, then −3. (+2/+1) lies 0.54 eV above the valence-band top and 7.25 eV below the conduction-band bottom. (+1/0) lies 1.01 eV above the valence-band top and 6.77 eV below the conduction-band bottom. (0/−2) isn't settled: it comes out 1.46 eV above the valence-band top and 6.32 eV below the conduction-band bottom, but would move towards the trapped hole's level by as much as that one is too deep, divided by its change of charge. The crossing (0/−3) doesn't depend on that, and lies 2.26 eV above the valence-band top. (−2/−3) lies 3.86 eV above the valence-band top and 3.92 eV below the conduction-band bottom: its hole traps itself on a single O (one with 1 S neighbour). That comes from the closed shell's own orbital, counted from the band edge, which avoids the self-interaction that spreads such a carrier. This level moves with that edge, so HSE06's shift is no part of its depth.", "At a charge of −3, its 6 nearest O (at first 2.23 Å away) move about 0.1 Å outwards. At a charge of 0, with three unpaired electrons, its 6 nearest O (at first 2.23 Å away) move by under 0.05 Å on average. At a charge of +1, with four unpaired electrons and 65% of the atoms' spin on eight O, its 6 nearest O (at first 2.23 Å away) move about 0.05 Å inwards. At a charge of +2, with five unpaired electrons, its 6 nearest O (at first 2.23 Å away) move about 0.05 Å inwards. At a charge of −2 the defect has the trapped hole. 73% of its orbital is on one O, with 18% on another O nearby. The first O's bond to S, of 1.41 Å, lengthens by 0.10 Å.", "Formation energy, not settled: 1.58 eV with the Fermi level in mid-gap (4.92 eV at the valence-band top and −10.10 eV at the conduction-band bottom), under the conditions of growth that favour the defect most, with a chemical potential, counted from the element at 0 K, of −10.67 eV for Y, in equilibrium with O₂ gas at 1000 K and 1 bar and solid Y₂S₆O₂₁ (structure by analogy). Under the conditions that favour it least, it costs 3.83 eV more. Where the energy is below zero, the defect would form until it had moved the Fermi level.", "At a charge of −2 the defect can capture an electron from the conduction-band bottom, which frees 3.92 eV. Its luminescence isn't settled, since its levels aren't, so these numbers are only for information. The atoms then move, by 3.1 amu^½ Å in mass-weighted distance, and give 1.75 eV to phonons, so the emission peaks at 2.18 eV. Of that relaxation, 0.45 eV is the correction for the cell's size, mostly for the ions' polarisation beyond it. The motion and its forces are only those within the cell. By the forces that set off that motion, the phonons' mean energy is 101 meV, and so the Huang–Rhys factor is 17. That makes the band 0.99 eV wide at half its height in the cold, and 1.01 eV at 300 K. The two states' parabolas cross 0.68 eV up, which is the classical barrier to capture without light. Any error in HSE06's gap passes into these energies.", "At a charge of +3, +2, +1, 0 and −1 at least one starting structure didn't settle, or rearranged the whole cell, and is left out. At a charge of −1 or above, the vacancy's holes can bond the anions around it in many ways. So further starting structures brought those anions together, or moved one towards the empty site. The most promising new structures, if any, were also relaxed in r²SCAN, and count where it finds them clearly lower. A still lower one isn't ruled out."], "on_the_method": {"known_error": "This sort of defect wasn't checked systematically, but donors' levels deeper than 0.1 eV were 0.4 eV from measured ones on average, and anion vacancies' 0.6 eV; formation energies were 0.5 eV off for Schottky and Frenkel pairs, nearly all in halides, and a like calculation of neutral oxygen vacancies was 0.8 eV off."}}, "run_times": {"this_property": ["Our DFT code, r²SCAN single point (34 atoms, 16 k-points): 11 s on 4 vCPUs (AMD EPYC).", "Our DFT code, HSE06 single point with band energies (34 atoms, 2×2×2 k-mesh, bands at 2 k-points): 95 s on 16 vCPUs (AMD EPYC).", "Our DFT code, r²SCAN single point with band energies (34 atoms, 50 k-points, bands at 4 k-points): 8 s on 16 vCPUs (AMD EPYC).", "Our DFT code, r²SCAN DFPT Γ-point phonons, permittivity and Born charges with their ground state (34 atoms, 16 k-points, further k-points of its own for the field's response): 75 s on 16 vCPUs (AMD EPYC).", "pydefect, finite-size charge corrections, 56 runs: 2 to 4 s each on 4 vCPUs, summing to 2.3 min.", "Its runs, timed or not, include those on the perfect crystal, and any on an element, but not those behind its hull of competing phases."]}}